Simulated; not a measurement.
{"formula": "TlPuSn2Br8", "space_group": "P2/m", "property": "relaxed structure and formation energy", "method": {"name": "r²SCAN+rVV10", "program": "dft", "known_error": "On compounds of Pa to Cm in our tests, with or without rVV10, it missed over 50 measured formation enthalpies by 0.07 to 0.08 eV per atom and 147 volumes by 2.2% on average."}, "notes": ["A learned potential took the relaxation's first steps, and DFT finished it. No distortion of lower symmetry was looked for, except any that an order of spins or orbitals brings, so the crystal may be unstable against one.", "The values with spin–orbit coupling rest on a further run, with no atom moved and the spins started along c. All the others leave it out. With Pa to Cm we haven't tested the coupling's effect on the formation energy against measurement, and it can differ much between functionals and between programs.", "The hull is built from a list of measured and predicted phases of these elements, in the same method. Most of those were relaxed by a learned potential and then loosely by DFT, which in a few left the potential's cell as it was.", "In our tests the cohesive energies of Th to Cm missed by up to 1 eV per atom.", "Without spin–orbit coupling, which lowers free atoms of Tl, Pb, Bi and Po, the cohesive energy is too high.", "The density takes Pu's mass number as 244.", "A label such as Br1 counts that element's sites, in the structure's order.", "Our list of phases has no other structure of this formula, so none was compared.", "A partly filled 5f shell has several states in r²SCAN, and a calculation can end in one that is up to 0.1 eV per atom above the lowest, with another gap and another ranking of the magnetic orders.", "The moments on plutonium are the spins alone, without the orbital moment, which opposes the spin and is usually as large or larger. The real moments on plutonium, and their order, may be quite different, or they may vanish. With five 5f electrons plutonium's real moment is about 1 μB at most, and with six it is zero, so a larger spin here doesn't mean a larger real moment.", "Plutonium has no stable isotope, so this crystal is radioactive.", "With spin–orbit coupling a gap in r²SCAN+rVV10 is usually too narrow, so it needn't be nearer the real one than the gap without.", "r²SCAN+rVV10 can choose the wrong magnetic order, or give one to a crystal that really has none."], "caution": "Some of these results are doubtful; see the notes after them.", "structure": {"cell": {"a": 6.835, "b": 8.877, "c": 7.099, "beta": 90.78}, "sites": [["Tl", "1a", 0, 0, 0], ["Pu", "1b", 0, 0.5, 0], ["Sn", "2l", 0.5, 0.2471, 0.5], ["Br", "2m", 0.2611, 0, 0.6221], ["Br", "2n", 0.2288, 0.5, 0.6626], ["Br", "4o", 0.2635, 0.2756, 0.1479]], "relaxed_in": "r²SCAN+rVV10", "before_relaxation": {"source": "a calculated one from the Alexandria database", "space_group": "P2/m", "cell": {"a": 6.958, "b": 9.099, "c": 7.231, "beta": 91.02}, "sites": [["Tl", "1a", 0, 0, 0], ["Pu", "1b", 0, 0.5, 0], ["Sn", "2l", 0.5, 0.2473, 0.5], ["Br", "2m", 0.2746, 0, 0.6319], ["Br", "2n", 0.2443, 0.5, 0.6773], ["Br", "4o", 0.2481, 0.2784, 0.1587]]}}, "values": {"formation_energy_eV_per_atom": -1.158, "energy_above_hull_meV_per_atom": 77, "cohesive_energy_eV_per_atom": 3.23, "band_gap_eV": 1.02, "gap_is_direct": false, "least_direct_gap_eV": 1.05, "density_g_per_cm3": 5.11, "volume_Å3_per_atom": 35.89, "magnetic_order": "ferromagnetic", "kind_of_order_is_decided_in_this_method": false, "net_moment_μB_per_formula_unit": 5.0, "formation_energy_with_spin_orbit_eV_per_atom": -1.128, "band_gap_with_spin_orbit_eV": 0.79, "dimensions_of_bonding": 3, "is_polar": false, "nearest_neighbours_Å": {"Pu–Br": 2.87, "Sn–Br": 2.88, "Tl–Br": 3.21}, "neighbours": {"Tl": "6 Br (4 at 3.21 and 2 at 3.24 Å) [TlBr₆ octahedron, angles 81 to 99°]", "Pu": "6 Br (4 at 2.87 and 2 at 2.88 Å) [PuBr₆ octahedron]", "Sn": "6 Br (2 at 2.88, 2 at 2.97 and 2 at 3.14 Å) [SnBr₆ octahedron, angles 81 to 97°]", "Br1": "2 Sn at 2.88 Å (99° apart) and 1 Tl at 3.24 Å", "Br2": "1 Pu at 2.88 Å and 2 Sn at 3.14 Å", "Br3": "1 Pu at 2.87 Å, 1 Sn at 2.97 Å and 1 Tl at 3.21 Å"}, "lowest_mixture_of_other_formulas": [{"formula": "SnBr2", "space_group": "Pnma", "share_of_atoms": 0.5, "formation_energy_eV_per_atom": -0.832, "structure_is_from": "the Materials Project"}, {"formula": "Tl2PuBr5", "space_group": "Pnma", "share_of_atoms": 0.333, "formation_energy_eV_per_atom": -1.49, "structure_is_from": "Alexandria"}, {"formula": "PuBr3", "space_group": "C2/m", "share_of_atoms": 0.167, "formation_energy_eV_per_atom": -1.936, "structure_is_from": "the Materials Project"}], "energy_above_that_mixture_meV_per_atom": 77}, "notes_on_the_results": {"notes": ["The lowest orders that were compared lie within 1 meV per magnetic atom of each other, so in this method the crystal would order only below about 10 K, if at all, unless other pairs of spins couple more strongly.", "Through its 6 Br, Tl shares edges with 2 Pu, and corners with 8 Sn. Through its 6 Br, Pu shares edges with 2 Tl, and corners with 8 Sn. Through its 6 Br, Sn shares edges with 2 Sn, and corners with 4 Tl and 4 Pu.", "The formation energy is relative to hcp Tl, distorted δ-Pu (not its usual form, antiferromagnetic in r²SCAN+rVV10, unlike the real metal), grey Sn and solid Br₂.", "The magnetic order is undecided, since the lowest states are too close to rank with confidence.", "The band gap is indirect, from the zone-boundary point k = (0.5, 0.5, 0) to a point near k = (0.31, 0.5, −0.42). Both edges of the gap belong to the majority spin. The least direct gap within one spin lies at the zone-boundary point k = (0.5, 0.5, 0). r²SCAN puts the filled 5f levels of plutonium too high and the empty ones too low, so the real gap may be much wider than r²SCAN's, as it was by 1.5 to 2 eV in our tests of three dioxides. Here k is in the reciprocal axes of the conventional cell.", "Spin–orbit coupling changes the gap by at most a third, and on average narrows the direct gaps by under a third of the least one, so the bands are taken not to be inverted by it."]}, "run_times": {"relaxation_and_ground_state": ["The learned potential PET-OMat, first guess at the structure, which DFT may not use (12 atoms): 8 s on 4 vCPUs (Intel Xeon).", "r²SCAN+rVV10 single point, 4 runs (12 atoms, 24 k-points, spin-polarised): from 57 s (light settings) to 2.2 min on 4 vCPUs (Intel Xeon), summing to 5.6 min.", "r²SCAN+rVV10 single point, 7 runs (24 atoms, 12 k-points, spin-polarised, light settings): 38 to 74 s each on 16 vCPUs, summing to 6.2 min.", "r²SCAN+rVV10 relaxation, 4 runs (spin-polarised): from 92 s (12 atoms, 96 k-points, 2 steps) to 4.6 min (12 atoms, 24 k-points, 11 steps) on 16 vCPUs (Intel Xeon), summing to 12 min.", "r²SCAN+rVV10 single point with band energies, 3 runs (12 atoms, spin-polarised): from 65 s (16 k-points, bands at 16 k-points) to 2.4 min (120 k-points, bands at 72 k-points) on 16 vCPUs (Intel Xeon), summing to 5.3 min.", "r²SCAN+rVV10+SOC single point with band energies, 2 runs (12 atoms, 16 k-points): 3.8 min (bands at 16 k-points) and 19 min (with a search for the band edges over many further k-points) on 16 vCPUs (Intel Xeon).", "Together these used 13 vCPU-hours."]}}